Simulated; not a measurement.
{"reaction": "Ru(EtCp)Me(CO)2 + H2 → RuHMe(CO)2 + EtCpH", "what": "Exchange of EtCp in dicarbonyl(ethylcyclopentadienyl)(methyl)ruthenium with H2, in the gas", "ligands": {"EtCp": "ethylcyclopentadienyl", "Me": "methyl", "CO": "carbonyl"}, "about": "Each species is calculated as one uncharged molecule in vacuum, in its lowest form found, whatever its form in a real solid, liquid or vapour. Molecules are chosen to fill series, and some have never been made.", "method": {"program": "The DFT code, in Gaussian basis sets, with all electrons and scalar relativity (X2C).", "structures": "Shapes, conformers and spins were searched with the learned potential OrbMol-v2. The lowest few of each spin were then relaxed in PBE0-D3(BJ), which also gave the harmonic vibrations. That used x2c-TZVPPall on C and H, and the energies' basis on other atoms.", "energies": "Single points on those structures, each with a search for lower electronic states, in x2c-TZVPPall (quadruple zeta from K on) with added diffuse functions, and with no counterpoise correction. Open shells are unrestricted, and so is a singlet where that lowers it. Each species has the spin that is lowest in ωB97M-V, which is the main method. ωB97M(2) is a double hybrid. Its second-order term can fail badly for a partly filled d shell, above all in the first row.", "CCSD(T)": "On restricted Hartree–Fock orbitals, in x2c-TZVPPall, plus MP2's change on going to x2c-QZVPPall with added diffuse functions. Hf to Hg instead have cc-pwCVTZ-PP and cc-pwCVQZ-PP, with core potentials. The valence is correlated, with any shells just under it, and the rest is frozen. It isn't extrapolated to a complete basis.", "thermal_terms": "An ideal gas at 1 bar, of rigid rotors with PBE0-D3(BJ)'s unscaled harmonic vibrations. The entropy of modes under about 100 cm⁻¹ is damped by Grimme's formula. Only one conformer counts, so entropies and free energies of floppy molecules are rough. All the methods share these terms, and the spin–orbit shift.", "charges_and_bond_orders": "Intrinsic charges and spin populations come from the DFT code's own form of intrinsic atomic orbitals, and bond orders are Wiberg–Mayer indices in similar orbitals.", "spin_orbit_coupling": "Its shift is that of self-consistent two-component PBE0, in a triple-zeta basis with spin–orbit core potentials on heavy atoms. A light degenerate radical has its first-order lowering instead, and a free F, Cl or Br atom has its hydride's shift plus that lowering (an atom's from the DFT code's built-in PBE atom)."}, "check_against_measurements": "This reaction counts as unchecked, as the check had too few cases like it. On 30 measured exchange enthalpies (nearly all the mean, per ligand, of replacing all of a centre's halides, methyls or hydrides with HF or water), ωB97M-V is off by a mean of 5 kJ/mol (11%), and passes the marks that were set beforehand.", "check_of_the_search": "Of 139 random reactions that were searched again, with 2.5 times the effort and other random starts, 0 of 263 species and 2 of 32 saddles came out over 4 kJ/mol lower. The largest fall in a barrier was 41 kJ/mol (13%). The reaction enthalpies moved by a mean of 0.1 kJ/mol (0.04%). That leaves out 1 whose repeat hadn't ended.", "doubts": ["Some of these results are doubtful; see the notes after them."], "products_less_reactants": {"enthalpy_at_298_K_kJ_per_mol": {"ωB97M-V": 228.6, "PBE0-D3(BJ)": 218.8, "r²SCAN-D4": 219.7, "ωB97M(2)": 264.7, "CCSD(T)": 246.1}, "agreement": "The 5 values agree on its sign. They span 46 kJ/mol, or 20% of ωB97M-V's.", "its_parts_kJ_per_mol": {"ωB97M-V electronic energy": 224.2, "spin–orbit shift": -0.3, "PBE0-D3(BJ) zero-point energy": 8.7, "heating to 298 K": -4.1}, "PBE0-D3(BJ)_entropy_at_298_K_J_per_mol_K": 95, "ωB97M-V_Gibbs_energy_at_1_bar_kJ_per_mol": {"298 K": 200, "500 K": 181, "700 K": 164}, "D3(BJ)_dispersion's_part_of_PBE0's_value_kJ_per_mol": 20.0}, "barrier": {"path": "One step, in the reactant's spin, in which one molecule of the co-reactant binds to the centre, and passes a hydrogen to the leaving ligand's donor atom. No other mechanism was searched, and one may be faster. Oxidative addition followed by reductive elimination, a common path on a centre with d electrons to spare, wasn't searched.", "search": "It's the lowest found in 24 tries with the learned potential OrbMol-v2, refined in PBE0-D3(BJ). It was followed downhill to both sides in PBE0-D3(BJ) too.", "check_against_measurements": "This kind of step is unchecked, as the check had no such case. A check on 9 measured activation energies (of β-hydride elimination from alkyls of B, Al and Ga, and of the decay of SiH4, Si2H6 and GeH4) missed its marks, as only 5 gave a saddle in PBE0. With ωB97M-V added for such saddles, 9 of the same cases give one, and ωB97M-V is off by a mean of 10 kJ/mol (6.3%), and most on Si2H6, whose saddle lies under its products. Its changes between like molecules are 83% off, and too few are clear for a verdict.", "from_the_separate_reactants_to_the_saddle_without_tunnelling": {"enthalpy_at_298_K_kJ_per_mol": {"ωB97M-V": 239.5, "PBE0-D3(BJ)": 209.2, "r²SCAN-D4": 204.5, "ωB97M(2)": 248.4, "CCSD(T)": 243.2}, "agreement": "The 5 values agree on its sign. They span 44 kJ/mol, or 18% of ωB97M-V's.", "its_parts_kJ_per_mol": {"ωB97M-V electronic energy": 242.4, "spin–orbit shift": -0.2, "PBE0-D3(BJ) zero-point energy": 2.8, "heating to 298 K": -5.4}, "PBE0-D3(BJ)_entropy_at_298_K_J_per_mol_K": -105, "ωB97M-V_Gibbs_energy_at_1_bar_kJ_per_mol": {"298 K": 271, "500 K": 295, "700 K": 319}, "D3(BJ)_dispersion's_part_of_PBE0's_value_kJ_per_mol": -10.9}, "saddle_in_PBE0-D3(BJ)": {"imaginary_wavenumber_cm⁻¹": 1449, "breaking": [{"bond": "H–H", "length_Å": 1.105, "order": 0.34}, {"bond": "Ru–C", "length_Å": 3.244, "order": 0.05}], "forming": [{"bond": "C–H", "length_Å": 1.359, "order": 0.4}, {"bond": "Ru–H", "length_Å": 1.745, "order": 0.34}], "moving_hydrogen's_intrinsic_charge_e": 0.22, "centre's_intrinsic_charge_e": 0.58, "atoms_Å": "Ru 0.000 0.000 0.000; C -1.775 -1.961 1.877; C -0.500 -2.499 1.465; C 0.563 -3.017 2.366; C 0.754 -2.195 3.633; C -0.427 -2.381 0.076; C -1.675 -1.858 -0.407; C -2.506 -1.653 0.681; H -2.201 -2.063 2.864; H 0.304 -4.047 2.639; H 1.502 -3.079 1.810; H -0.156 -2.175 4.235; H 1.019 -1.165 3.390; H 1.550 -2.617 4.249; H 0.383 -2.765 -0.529; H -1.943 -1.717 -1.444; H -3.501 -1.234 0.649; C 1.897 0.246 0.820; H 1.807 0.736 1.789; H 2.598 0.807 0.204; H 2.286 -0.767 0.958; C -0.115 1.806 -0.169; O -0.177 2.947 -0.250; C 0.820 -0.103 -1.693; O 1.353 -0.107 -2.703; H -0.674 0.217 1.595; H -1.161 -0.751 1.817"}}, "rates": {"method": "Transition-state theory for this one path, with no tunnelling or recrossing, for a free precursor molecule in 100 Pa of the co-reactant. It's capped where the step or its reverse would outrun the collisions of hard spheres 5 Å across. Oxidative addition followed by reductive elimination, a common path on a centre with d electrons to spare, wasn't searched. It's the forward rate alone, in the high-pressure limit, so a small molecule at a reactor's pressure can be far slower, and a surface far faster. The rates aren't checked against measurements, and an error of 10 kJ/mol changes one 8-fold at 300 °C. The methods share their entropies, whose error can be tenfold too, and isn't in the spread.", "200 °C": {"log10_of_the_rate_per_s": {"ωB97M-V": -22.2, "PBE0-D3(BJ)": -18.8, "r²SCAN-D4": -18.3, "ωB97M(2)": -23.1, "CCSD(T)": -22.6}, "spread_across_methods_in_powers_of_ten": 4.8, "in_ωB97M-V": {"set_by": "the saddle", "ΔH_kJ_per_mol": 237, "log10_of_the_prefactor_of_exp(−ΔH/RT)_per_s": 4.0}}, "300 °C": {"log10_of_the_rate_per_s": {"ωB97M-V": -17.6, "PBE0-D3(BJ)": -14.8, "r²SCAN-D4": -14.4, "ωB97M(2)": -18.4, "CCSD(T)": -17.9}, "spread_across_methods_in_powers_of_ten": 4.0, "in_ωB97M-V": {"set_by": "the saddle", "ΔH_kJ_per_mol": 237, "log10_of_the_prefactor_of_exp(−ΔH/RT)_per_s": 4.0}}, "400 °C": {"log10_of_the_rate_per_s": {"ωB97M-V": -14.4, "PBE0-D3(BJ)": -12.0, "r²SCAN-D4": -11.6, "ωB97M(2)": -15.1, "CCSD(T)": -14.6}, "spread_across_methods_in_powers_of_ten": 3.4, "in_ωB97M-V": {"set_by": "the saddle", "ΔH_kJ_per_mol": 236, "log10_of_the_prefactor_of_exp(−ΔH/RT)_per_s": 4.0}}}, "species": [{"species": "Ru(EtCp)Me(CO)2", "name": "dicarbonyl(ethylcyclopentadienyl)(methyl)ruthenium", "formula": "C10H12O2Ru", "spin": "singlet", "spins_tried": ["singlet", "triplet", "quintet"], "starts_relaxed": {"by the learned potential": 46, "by DFT, until clearly higher": 9}, "in_PBE0-D3(BJ)": {"bonds_to_the_centre": [{"ligand": "EtCp", "count": 1, "binds": "by 5 of its 5 possible donor atoms", "distances_Å": {"Ru–C": [2.248, 2.251, 2.262, 2.274, 2.3]}, "sum_of_those_bonds'_orders": 1.11, "ligand's_intrinsic_charge_e": -0.27}, {"ligand": "Me", "count": 1, "distances_Å": {"Ru–C": 2.134}, "bond_order": 0.7, "relaxed_force_constant_N_per_m": 194, "ligand's_intrinsic_charge_e": -0.24}, {"ligand": "CO", "count": 2, "distances_Å": {"Ru–C": 1.854}, "bond_order": 1.08, "relaxed_force_constant_N_per_m": 346, "ligand's_intrinsic_charge_e": -0.07}], "angles_degrees": {"C–Ru–C": [86, 87, 90], "C–Ru–EtCp": [120, 130]}, "centre's_charge_e": {"intrinsic": 0.65, "Bader": 0.78}, "dipole_moment_D": 3.74, "highest_filled_level_eV": -6.58, "orbital_gap_eV": 5.96, "zero_point_energy_kJ_per_mol": 513.9, "entropy_at_298_K_J_per_mol_K": 490, "strongest_harmonic_infrared_bands_[cm⁻¹,km/mol]": [[596, 44], [2064, 961], [2118, 845], [3045, 58], [3139, 50]], "atoms_Å": "Ru 0.000 0.000 0.000; C -1.284 -1.073 1.539; C -0.136 -1.873 1.328; C 0.861 -2.296 2.355; C 0.741 -1.565 3.679; C -0.129 -2.246 -0.048; C -1.301 -1.710 -0.661; C -2.014 -0.981 0.313; H -1.576 -0.631 2.478; H 0.737 -3.372 2.517; H 1.868 -2.169 1.949; H -0.224 -1.756 4.154; H 0.841 -0.487 3.545; H 1.519 -1.891 4.370; H 0.606 -2.874 -0.525; H -1.587 -1.836 -1.694; H -2.946 -0.458 0.166; C 2.007 0.267 0.676; H 2.014 0.307 1.766; H 2.489 1.169 0.303; H 2.592 -0.592 0.345; C -0.293 1.771 0.466; O -0.483 2.857 0.770; C 0.622 0.540 -1.655; O 1.008 0.861 -2.684"}}, {"species": "H2", "name": "hydrogen", "formula": "H2", "smiles": "[H][H]", "spin": "singlet"}, {"species": "RuHMe(CO)2", "name": "dicarbonylhydrido(methyl)ruthenium", "formula": "C3H4O2Ru", "spin": "singlet", "spins_tried": ["singlet", "triplet", "quintet"], "starts_relaxed": {"by the learned potential": 30, "by DFT, until clearly higher": 4}, "in_PBE0-D3(BJ)": {"bonds_to_the_centre": [{"ligand": "H", "count": 1, "distances_Å": {"Ru–H": 1.541}, "bond_order": 0.89, "relaxed_force_constant_N_per_m": 295, "ligand's_intrinsic_charge_e": 0.0}, {"ligand": "Me", "count": 1, "distances_Å": {"Ru–C": 2.069}, "bond_order": 0.62, "relaxed_force_constant_N_per_m": 199, "ligand's_intrinsic_charge_e": -0.4}, {"ligand": "CO", "count": 1, "distances_Å": {"Ru–C": 1.934}, "bond_order": 0.9, "relaxed_force_constant_N_per_m": 250, "ligand's_intrinsic_charge_e": -0.11}, {"ligand": "CO", "count": 1, "distances_Å": {"Ru–C": 1.789}, "bond_order": 1.34, "relaxed_force_constant_N_per_m": 448, "ligand's_intrinsic_charge_e": 0.02}], "angles_degrees": {"C–Ru–C": [92, 96, 172], "C–Ru–H": [84, 87, 94]}, "centre's_charge_e": {"intrinsic": 0.49, "Bader": 0.71}, "dipole_moment_D": 2.24, "highest_filled_level_eV": -7.41, "orbital_gap_eV": 5.02, "zero_point_energy_kJ_per_mol": 156.7, "entropy_at_298_K_J_per_mol_K": 376, "strongest_harmonic_infrared_bands_[cm⁻¹,km/mol]": [[412, 29], [526, 41], [2071, 1082], [2139, 579], [2242, 32]], "atoms_Å": "Ru 0.000 0.000 0.000; H 1.291 0.575 -0.615; C -1.207 0.714 -1.522; H -0.883 0.665 -2.561; H -1.323 1.781 -1.263; H -2.198 0.243 -1.456; C 1.062 -0.452 1.552; O 1.729 -0.728 2.433; C 0.474 -1.505 -0.844; O 0.797 -2.447 -1.410"}}, {"species": "EtCpH", "name": "1-ethylcyclopentadiene", "formula": "C7H10", "smiles": "CCC1=CC=CC1", "spin": "singlet"}], "notes_on_the_results": {"doubts": ["The reaction energy by ωB97M(2) lies 36 kJ/mol outside the range of ωB97M-V, PBE0-D3(BJ) and r²SCAN-D4. Either side may be wrong, as where one determinant describes a species badly."]}, "run_times": ["search over shapes, conformers and spins, with the learned potential OrbMol-v2, 4 runs (2 to 25 atoms): 10 to 262 s each on 4 vCPUs (AMD EPYC).", "PBE0-D3(BJ) relaxations and vibrations, in the DFT code (25 atoms): 802 s on 16 vCPUs (AMD EPYC).", "single points in four functionals, with PBE0's charges and bond orders, in the DFT code, 2 runs (25 to 27 atoms): 155 to 272 s each on 16 vCPUs (AMD EPYC).", "PBE0-D3(BJ) relaxations and vibrations, in the DFT code, 2 runs (2 to 10 atoms): 3 to 323 s each on 4 vCPUs (AMD EPYC).", "single points in four functionals, with PBE0's charges and bond orders, in the DFT code, 2 runs (2 to 10 atoms): 10 to 168 s each on 4 vCPUs (AMD EPYC).", "PBE0-D3(BJ) relaxations and vibrations, in the DFT code (17 atoms): 26 s on 8 vCPUs (AMD EPYC).", "single points in four functionals, with PBE0's charges and bond orders, in the DFT code (17 atoms): 40 s on 8 vCPUs (AMD EPYC).", "PBE0 single points without and with spin–orbit coupling, in the DFT code, 2 runs (25 to 27 atoms): 26 to 78 s each on 8 vCPUs (AMD EPYC, Intel Xeon).", "CCSD(T) in a triple-zeta basis, and MP2 in a quadruple-zeta one, in the DFT code (25 atoms): 53 s on one H200.", "PBE0 single points without and with spin–orbit coupling, in the DFT code, 3 runs (2 to 17 atoms): 3 to 10 s each on 4 vCPUs (AMD EPYC).", "CCSD(T) in a triple-zeta basis, and MP2 in a quadruple-zeta one, in the DFT code (2 atoms): 3 s on 4 vCPUs (AMD EPYC).", "CCSD(T) in a triple-zeta basis, and MP2 in a quadruple-zeta one, in the DFT code, 2 runs (10 to 17 atoms): 42 to 94 s each on 16 vCPUs (AMD EPYC).", "search for the saddle point, with the learned potential OrbMol-v2 (27 atoms): 623 s on 4 vCPUs (AMD EPYC).", "PBE0-D3(BJ) saddle search and vibrations, in the DFT code (27 atoms): 642 s on 16 vCPUs (AMD EPYC).", "CCSD(T) in a triple-zeta basis, and MP2 in a quadruple-zeta one, in the DFT code (27 atoms): 80 s on one H100."]}